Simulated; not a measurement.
{"formula": "Cr2Ni3Rh3", "space_group": "Pmmm", "property": "magnetic moments under pressure", "method": {"name": "r²SCAN, from cells of slightly less and more volume with the shape and atoms relaxed, at 0 K", "program": "dft", "known_error": "In our tests of r²SCAN on three strongly magnetic metals, the net moment's fall with pressure was within 12% of the measured one in two of them, but three times too small in YFe₂, and in 29 crystals whose d ln m/d ln V was 1 or more, another meta-GGA found no magnetic order in half, and typically differed by a factor of two in the rest."}, "notes": ["The remaining notes are on the crystal's structure and ground state.", "r²SCAN puts the magnetic metals Cr, Fe and Co too low in energy beside many of their compounds, so one that has been made can seem unstable, most of all where that element is among its competing phases.", "r²SCAN can give a metal moments that are too large, or that the real one lacks, and can choose the wrong order."], "values": {"log_moment_slope_with_log_volume": 1.61, "hydrostatic_bulk_modulus_GPa": 202}, "structure": {"cell": {"a": 3.695, "b": 3.735, "c": 7.209}, "sites": [["Cr", "2q", 0, 0, 0.2469], ["Ni", "1e", 0, 0.5, 0], ["Ni", "2t", 0.5, 0.5, 0.2466], ["Rh", "1b", 0.5, 0, 0], ["Rh", "1d", 0.5, 0, 0.5], ["Rh", "1g", 0, 0.5, 0.5]], "relaxed_in": "r²SCAN", "starting_structure": "a calculated one from the Alexandria database"}, "ground_state": {"method": "r²SCAN", "program": "dft", "energy_above_hull_meV_per_atom": 32, "magnetic_order": "ferrimagnetic"}, "notes_on_the_results": {"notes": ["With 2% less and more volume (steps of 0.02 in ln V), and the shape and atoms relaxed, in the same magnetic order, the pressure changes by +4.25 and −3.81 GPa, which is a bulk modulus of 202 GPa. Each 1% of volume changes a by 0.33%, b by 0.31% and c by 0.36%.", "The integral of the spin density's size, which is 1.22 μB per atom, changes by −3.24% when squeezed and by +3.20% when stretched, so d ln m/d ln V is 1.61. The net moment changes by −0.040 and +0.056 μB per formula unit."]}, "run_times": {"this_property": ["r²SCAN relaxation in a fixed cell, 6 runs (8 atoms, 900 k-points, spin-polarised): from 24 s (2 steps) to 54 s (3 steps) on 16 vCPUs (Intel Xeon), summing to 3.9 min."]}}